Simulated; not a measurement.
{"formula": "Ba5Si2Sb", "space_group": "I4/mcm", "property": "band gap", "method": {"name": "HSE06, without phonons or spin–orbit coupling", "program": "dft", "known_error": "In our tests HSE06 closed several narrow gaps, of up to 0.3 eV, and an optical one of 0.75 eV. A zero can also be false where the real crystal has a lower symmetry."}, "structure": {"cell": {"a": 8.767, "c": 16.255}, "sites": [["Ba", "4c", 0, 0, 0], ["Ba", "16l", 0.1749, 0.6749, 0.1403], ["Si", "8h", 0.3978, 0.8978, 0], ["Sb", "4a", 0, 0, 0.25]], "relaxed_in": "r²SCAN", "starting_structure": "a calculated one from the Alexandria database"}, "values": {"band_gap_eV": 0.0}, "ground_state": {"method": "r²SCAN", "program": "dft", "energy_above_hull_meV_per_atom": 0, "band_gap_eV": 0.0, "band_gap_with_spin_orbit_eV": 0.0, "magnetic_order": "antiferromagnetic"}, "notes_on_the_results": {"notes": ["The bands touch, cross or nearly do, so any gap is under 0.05 eV.", "The band edges aren't followed once the gap has closed, so how far the bands overlap or have crossed is unknown.", "The remaining notes are on the crystal's structure and ground state.", "Each spin is spread over several atoms or lies between them. The spin density's absolute value adds up to 0.89 μB per formula unit, and the moments within atomic spheres, without their signs, to 0.15. The state that counts as parallel spins has a net moment of 1.00 μB per formula unit. DFT often gives a metal weak moments that the real one lacks, so this one's may not be real."]}, "run_times": {"this_property": ["HSE06 single point with band energies (32 atoms, 4 k-points, bands at 3 k-points, spin-polarised): 18 min on 32 vCPUs (Intel Xeon)."]}}